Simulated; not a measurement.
{"series": "Core levels after a step on several surfaces: first OH is adsorbed alone; and in this step it breaks at its O–H bond", "what_changes": "the surface", "about": "These values are gathered from the members' own records, and the series may have further members that aren't given here. A pair of members is compared in the methods that have both. The methods disagree on it if two put it in opposite orders, each by more than any stated margin, and it's otherwise too close to tell if one is within that margin. Signs are counted likewise. A percentage is null where the mean size is within the margin. Agreement between methods doesn't show that they're right.", "quantities": [{"quantity": "O 1s binding energy from the Fermi level, in eV", "methods_and_checks": ["Plane-wave PAW DFT in VASP 6.6.1, as the difference of total energies with and without a core hole, corrected on a surface for the hole's periodic images. Each functional takes the same structure, which r²SCAN+rVV10 in our DFT code relaxed, mostly from a learned potential's proposal. Each element's binding energies are tied to one measured line, so the functionals' agreement on their size shows little, and it's their changes between members that test them. The runs have a frozen core, and on our test molecules r²SCAN's 2p shifts of Al, Si, P and S were on average 6 to 7% larger than all-electron PySCF's, by up to 0.6 eV, and some metals' were off by as large a share or more. A small shift whose initial- and final-state parts nearly cancel can be off by a larger one. A member with unlike atoms of an element gives the sort that its note names. Unless the quantity names an element, that atom can be of another element from one member to the next, as the one that binds comes first. Outside metals each face has its own zero, its vacuum level, so a change of binding energy between faces includes that of their potentials, and spectra wouldn't show it as it stands. Members can differ in their site and coverage, and their own records have the known errors."], "members": [{"member": "bare Co(0001)", "note": "1s of O, bonded to 3 Co of the surface", "r²SCAN": 529.1, "RPBE": 529.41, "PBEsol": 529.66}, {"member": "bare Cu(111)", "note": "1s of O, bonded to 3 Cu of the surface; its own record has a doubt", "r²SCAN": 528.64, "RPBE": 528.79, "PBEsol": 529.0}, {"member": "bare Ir(111)", "note": "1s of O, bonded to 3 Ir of the surface", "r²SCAN": 530.12, "RPBE": 530.28, "PBEsol": 530.49}, {"member": "bare Mo(110)", "note": "1s of O, bonded to 3 Mo of the surface", "r²SCAN": 530.27, "RPBE": 530.34, "PBEsol": 530.54}, {"member": "bare Pt(111)", "note": "1s of O, bonded to 3 Pt of the surface; its own record has a doubt", "r²SCAN": 529.9, "RPBE": 530.05, "PBEsol": 530.28}, {"member": "bare Rh(111)", "note": "1s of O, bonded to 3 Rh of the surface", "r²SCAN": 529.76, "RPBE": 529.91, "PBEsol": 530.14}, {"member": "bare W(110)", "note": "1s of O, bonded to 3 W of the surface; its sort is unchecked against measurements", "r²SCAN": 530.48, "RPBE": 530.57, "PBEsol": 530.76}], "agreement": {"margin": 0.1, "all methods": {"on_each_member's_sign": {"agree": 7, "disagree": 0}, "on_each_pair's_order": {"agree": 20, "disagree": 0, "too_close_to_tell": 1}}, "RPBE against r²SCAN": {"on_each_member's_sign": {"agree": 7, "disagree": 0}, "on_each_pair's_order": {"agree": 20, "disagree": 0, "too_close_to_tell": 1}, "mean_difference": 0.154, "mean_absolute_difference_as_percent_of_the_mean_size": 0.0, "mean_absolute_difference_in_changes_between_members_as_percent_of_their_mean_size": 10.5}, "PBEsol against r²SCAN": {"on_each_member's_sign": {"agree": 7, "disagree": 0}, "on_each_pair's_order": {"agree": 20, "disagree": 0, "too_close_to_tell": 1}, "mean_difference": 0.371, "mean_absolute_difference_as_percent_of_the_mean_size": 0.1, "mean_absolute_difference_in_changes_between_members_as_percent_of_their_mean_size": 13.3}}}, {"quantity": "shift from the substrate's own line, of a surface atom that the species has changed, in eV", "methods_and_checks": ["Plane-wave PAW DFT in VASP 6.6.1, as the difference of total energies with and without a core hole, corrected on a surface for the hole's periodic images. Each functional takes the same structure, which r²SCAN+rVV10 in our DFT code relaxed, mostly from a learned potential's proposal. Each element's binding energies are tied to one measured line, so the functionals' agreement on their size shows little, and it's their changes between members that test them. The runs have a frozen core, and on our test molecules r²SCAN's 2p shifts of Al, Si, P and S were on average 6 to 7% larger than all-electron PySCF's, by up to 0.6 eV, and some metals' were off by as large a share or more. A small shift whose initial- and final-state parts nearly cancel can be off by a larger one. A member with unlike atoms of an element gives the sort that its note names. Unless the quantity names an element, that atom can be of another element from one member to the next, as the one that binds comes first. Outside metals each face has its own zero, its vacuum level, so a change of binding energy between faces includes that of their potentials, and spectra wouldn't show it as it stands. Members can differ in their site and coverage, and their own records have the known errors."], "members": [{"member": "bare Co(0001)", "note": "2p3/2 of surface Co bonded to 9 Co, and to O of the species; its own record has a doubt", "r²SCAN": 0.05, "RPBE": 0.03, "PBEsol": 0.01}, {"member": "bare Cu(111)", "note": "2p3/2 of surface Cu bonded to 9 Cu, and to O of the species; its own record has a doubt", "r²SCAN": -0.41, "RPBE": -0.39, "PBEsol": -0.38}, {"member": "bare Ir(111)", "note": "4f7/2 of surface Ir bonded to 9 Ir, and to O of the species", "r²SCAN": -0.23, "RPBE": -0.22, "PBEsol": -0.21}, {"member": "bare Mo(110)", "note": "3d5/2 of surface Mo bonded to 10 Mo, and to O of the species", "r²SCAN": 0.11, "RPBE": 0.07, "PBEsol": 0.08}, {"member": "bare Pt(111)", "note": "4f7/2 of surface Pt bonded to 9 Pt, and to O of the species; its own record has a doubt", "r²SCAN": 0.2, "RPBE": 0.14, "PBEsol": 0.13}, {"member": "bare Rh(111)", "note": "3d5/2 of surface Rh bonded to 9 Rh, and to O of the species", "r²SCAN": -0.1, "RPBE": -0.12, "PBEsol": -0.12}, {"member": "bare W(110)", "note": "4f7/2 of surface W bonded to 10 W, and to O of the species; its sort is unchecked against measurements", "r²SCAN": -0.08, "RPBE": -0.09, "PBEsol": -0.08}], "agreement": {"margin": 0.1, "all methods": {"on_each_member's_sign": {"agree": 3, "disagree": 0, "too_close_to_tell": 4}, "on_each_pair's_order": {"agree": 16, "disagree": 0, "too_close_to_tell": 5}}, "RPBE against r²SCAN": {"on_each_member's_sign": {"agree": 3, "disagree": 0, "too_close_to_tell": 4}, "on_each_pair's_order": {"agree": 17, "disagree": 0, "too_close_to_tell": 4}, "mean_difference": -0.0171, "mean_absolute_difference_as_percent_of_the_mean_size": 15.3, "mean_absolute_difference_in_changes_between_members_as_percent_of_their_mean_size": 13.2}, "PBEsol against r²SCAN": {"on_each_member's_sign": {"agree": 3, "disagree": 0, "too_close_to_tell": 4}, "on_each_pair's_order": {"agree": 16, "disagree": 0, "too_close_to_tell": 5}, "mean_difference": -0.0157, "mean_absolute_difference_as_percent_of_the_mean_size": 17.8, "mean_absolute_difference_in_changes_between_members_as_percent_of_their_mean_size": 16.9}}}]}